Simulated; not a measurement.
{"material": "amorphous Ca₀.₇Al₀.₃O₀.₉₉N₀.₁₁ on GaN", "family": "amorphous insulators on GaN and silicon carbide", "design": {"channel": "GaN", "host": "Ca", "guest": "Al", "share": 0.3, "nitrogen": 0.1}, "what": "one periodic stack of amorphous Ca₀.₇Al₀.₃O₀.₉₉N₀.₁₁ and GaN(0001), with two interfaces", "formula": "Al18Ca42Ga120H18N128O66", "method": "Quenched from the melt with the learned potential PET-MAD, and partly relaxed in r²SCAN with the channel's inner planes held. The barriers use this stack's line-up, HSE06 edges for the channel, and dielectric-dependent PBE0 edges for the vibrating glass. The channel is two mirrored halves, whose backs are capped with hydrogen and face each other across a gap.", "check_against_measurements": {"summary": "Barriers for holes were compared with 18 photoemission values from three groups, mostly of simple oxides on GaN. A change of insulator within one group's values was 0.63 eV off, against 1.03 eV for predicting no change, but among the metal oxides alone it was hardly better than predicting no change. Barriers for electrons failed the same check (1.6 eV off, no better than no change), and oxynitrides, the interface's own dipole and the other properties are unchecked.", "properties": {"barrier for holes": {"bar": "missed, with an error in a change of 0.63 eV, where 0.5 was allowed and predicting no change gives 1.03", "least_change_taken_as_resolved": "0.65 eV"}}, "failed": {"barrier for electrons": "an error in a change of 1.63 eV, against a bar of 0.50 and 1.60 for predicting no change"}}, "known_limit": "Against 12 measured cases on GaN and SiC, ten of this method's conduction edges were within about 0.8 eV, as often high as low. MgO's was about 3 eV too low, and that of an oxide of Al and Ti 1.5 eV too high. So a change in the barrier for electrons between insulators was no better than predicting none.", "caveats": ["By our own rule, a cell is partly crystallised if its cations' strongest Bragg peak is over half a perfect crystal's. Glassy ones have 0.15 to 0.4 of it, and some lie between.", "The hybrid's gaps of these glasses can miss those of real films by about 2 eV either way. Silica's is 9.9 eV against a measured 8.9 (Afanas'ev and Stesmans, 2000), and MgO's barriers on GaN are 2.3 eV for holes and 0.1 for electrons, against a measured 1.2 and 2.8 (Supardan and colleagues, 2019)."], "quench_ps": 13.8, "partly_crystallised": false, "strongest_bragg_peak_of_the_cations": 0.19, "barriers_ev": {"electrons": 1.731, "holes": -0.25}, "r2scan_gap_at_one_k_point_ev": 0.695, "largest_force_left_ev_angstrom": 0.062, "structure_from_learned_potential": {"lattice_angstrom": [[9.567, 5.524, 0.0], [-9.567, 5.524, 0.0], [0.0, 0.0, 50.39]], "sites_fractional": [["Ga", 0.0088, 0.5141, 0.5577], ["Ga", 0.178, 0.8345, 0.5591], ["Ga", 0.0118, 0.0024, 0.5582], ["Ga", 0.1644, 0.3395, 0.5605], ["Ga", 0.3447, 0.6737, 0.5602], ["Ga", 0.3385, 0.1731, 0.55], ["Ga", 0.4908, 0.4864, 0.5608], ["Ga", 0.6696, 0.8347, 0.5474], ["Ga", 0.5097, 0.012, 0.5543], ["Ga", 0.6736, 0.3375, 0.5563], ["Ga", 0.8223, 0.6628, 0.5609], ["Ga", 0.8342, 0.1682, 0.5566], ["N", 0.1798, 0.674, 0.5444], ["N", 0.3342, 0.0028, 0.5435], ["N", 0.17, 0.174, 0.5445], ["N", 0.3336, 0.5014, 0.546], ["N", 0.5048, 0.8412, 0.5428], ["N", 0.507, 0.3357, 0.5426], ["N", 0.6578, 0.66, 0.5443], ["N", 0.843, 0.0018, 0.5441], ["N", 0.6738, 0.1742, 0.5424], ["N", 0.8375, 0.5078, 0.5445], ["N", 0.0029, 0.8294, 0.5471], ["N", 0.0014, 0.3391, 0.5451], ["Ga", 0.1685, 0.6674, 0.5059], ["Ga", 0.3322, 0.9983, 0.5044], ["Ga", 0.1655, 0.1685, 0.505], ["Ga", 0.3335, 0.5003, 0.507], ["Ga", 0.4973, 0.8329, 0.5041], ["Ga", 0.5028, 0.3357, 0.5043], ["Ga", 0.6657, 0.6621, 0.5051], ["Ga", 0.837, 0.0029, 0.5044], ["Ga", 0.6681, 0.1685, 0.5045], ["Ga", 0.8348, 0.5016, 0.506], ["Ga", 0.0, 0.8313, 0.5069], ["Ga", 0.0013, 0.3354, 0.5062], ["N", 0.0, 0.5, 0.4926], ["N", 0.1667, 0.8333, 0.4926], ["N", 0.0, 0.0, 0.4926], ["N", 0.1667, 0.3333, 0.4926], ["N", 0.3333, 0.6667, 0.4926], ["N", 0.3333, 0.1667, 0.4926], ["N", 0.5, 0.5, 0.4926], ["N", 0.6667, 0.8333, 0.4926], ["N", 0.5, 0.0, 0.4926], ["N", 0.6667, 0.3333, 0.4926], ["N", 0.8333, 0.6667, 0.4926], ["N", 0.8333, 0.1667, 0.4926], ["Ga", 0.0, 0.5, 0.4537], ["Ga", 0.1667, 0.8333, 0.4537], ["Ga", 0.0, 0.0, 0.4537], ["Ga", 0.1667, 0.3333, 0.4537], ["Ga", 0.3333, 0.6667, 0.4537], ["Ga", 0.3333, 0.1667, 0.4537], ["Ga", 0.5, 0.5, 0.4537], ["Ga", 0.6667, 0.8333, 0.4537], ["Ga", 0.5, 0.0, 0.4537], ["Ga", 0.6667, 0.3333, 0.4537], ["Ga", 0.8333, 0.6667, 0.4537], ["Ga", 0.8333, 0.1667, 0.4537], ["N", 0.1667, 0.6667, 0.441], ["N", 0.3333, 1.0, 0.441], ["N", 0.1667, 0.1667, 0.441], ["N", 0.3333, 0.5, 0.441], ["N", 0.5, 0.8333, 0.441], ["N", 0.5, 0.3333, 0.441], ["N", 0.6667, 0.6667, 0.441], ["N", 0.8333, 1.0, 0.441], ["N", 0.6667, 0.1667, 0.441], ["N", 0.8333, 0.5, 0.441], ["N", 0.0, 0.8333, 0.441], ["N", 1.0, 0.3333, 0.441], ["Ga", 0.1667, 0.6667, 0.4022], ["Ga", 0.3333, 1.0, 0.4022], ["Ga", 0.1667, 0.1667, 0.4022], ["Ga", 0.3333, 0.5, 0.4022], ["Ga", 0.5, 0.8333, 0.4022], ["Ga", 0.5, 0.3333, 0.4022], ["Ga", 0.6667, 0.6667, 0.4022], ["Ga", 0.8333, 1.0, 0.4022], ["Ga", 0.6667, 0.1667, 0.4022], ["Ga", 0.8333, 0.5, 0.4022], ["Ga", 0.0, 0.8333, 0.4022], ["Ga", 1.0, 0.3333, 0.4022], ["N", 0.0, 0.5, 0.3895], ["N", 0.1667, 0.8333, 0.3895], ["N", 0.0, 0.0, 0.3895], ["N", 0.1667, 0.3333, 0.3895], ["N", 0.3333, 0.6667, 0.3895], ["N", 0.3333, 0.1667, 0.3895], ["N", 0.5, 0.5, 0.3895], ["N", 0.6667, 0.8333, 0.3895], ["N", 0.5, 0.0, 0.3895], ["N", 0.6667, 0.3333, 0.3895], ["N", 0.8333, 0.6667, 0.3895], ["N", 0.8333, 0.1667, 0.3895], ["Ga", 0.0, 0.5, 0.3506], ["Ga", 0.1667, 0.8333, 0.3506], ["Ga", 0.0, 0.0, 0.3506], ["Ga", 0.1667, 0.3333, 0.3506], ["Ga", 0.3333, 0.6667, 0.3506], ["Ga", 0.3333, 0.1667, 0.3506], ["Ga", 0.5, 0.5, 0.3506], ["Ga", 0.6667, 0.8333, 0.3506], ["Ga", 0.5, 0.0, 0.3506], ["Ga", 0.6667, 0.3333, 0.3506], ["Ga", 0.8333, 0.6667, 0.3506], ["Ga", 0.8333, 0.1667, 0.3506], ["N", 0.1667, 0.6667, 0.3379], ["N", 0.3333, 1.0, 0.3379], ["N", 0.1667, 0.1667, 0.3379], ["N", 0.3333, 0.5, 0.3379], ["N", 0.5, 0.8333, 0.3379], ["N", 0.5, 0.3333, 0.3379], ["N", 0.6667, 0.6667, 0.3379], ["N", 0.8333, 1.0, 0.3379], ["N", 0.6667, 0.1667, 0.3379], ["N", 0.8333, 0.5, 0.3379], ["N", 0.0, 0.8333, 0.3379], ["N", 1.0, 0.3333, 0.3379], ["H", 0.3333, 1.0, 0.3177], ["H", 0.1667, 0.1667, 0.3177], ["H", 0.3333, 0.5, 0.3177], ["H", 0.5, 0.8333, 0.3177], ["H", 0.6667, 0.6667, 0.3177], ["H", 0.6667, 0.1667, 0.3177], ["H", 0.8333, 0.5, 0.3177], ["H", 0.0, 0.8333, 0.3177], ["H", 1.0, 0.3333, 0.3177], ["Ga", 0.9951, 0.4913, 0.0007], ["Ga", 0.1676, 0.8374, 0.0003], ["Ga", 0.0028, 0.0034, 0.0112], ["Ga", 0.1744, 0.3319, 0.9972], ["Ga", 0.3204, 0.6598, 0.998], ["Ga", 0.3401, 0.1648, 0.9995], ["Ga", 0.5021, 0.5034, 0.9998], ["Ga", 0.6786, 0.8339, 0.9985], ["Ga", 0.5014, 0.9945, 0.9974], ["Ga", 0.6682, 0.3331, 0.0077], ["Ga", 0.8321, 0.6602, 0.9981], ["Ga", 0.8401, 0.1657, 0.9965], ["N", 0.1594, 0.6657, 0.0129], ["N", 0.3395, 0.9998, 0.0127], ["N", 0.1747, 0.1682, 0.013], ["N", 0.3327, 0.4991, 0.012], ["N", 0.5021, 0.8277, 0.0104], ["N", 0.5012, 0.3346, 0.0136], ["N", 0.6701, 0.6651, 0.0125], ["N", 0.8343, 0.0026, 0.0139], ["N", 0.6704, 0.1646, 0.0112], ["N", 0.8331, 0.5002, 0.0143], ["N", 0.9961, 0.8309, 0.0136], ["N", 0.0061, 0.3273, 0.0119], ["Ga", 0.1665, 0.6664, 0.0513], ["Ga", 0.3346, 0.9999, 0.0512], ["Ga", 0.1712, 0.1712, 0.0525], ["Ga", 0.333, 0.5005, 0.0508], ["Ga", 0.4996, 0.8317, 0.05], ["Ga", 0.4988, 0.3342, 0.0524], ["Ga", 0.6673, 0.6666, 0.051], ["Ga", 0.8296, 0.0001, 0.0527], ["Ga", 0.6669, 0.1638, 0.0514], ["Ga", 0.8352, 0.5021, 0.0527], ["Ga", 0.9993, 0.8294, 0.0526], ["Ga", 0.0011, 0.3319, 0.0506], ["N", 0.0, 0.5, 0.0642], ["N", 0.1667, 0.8333, 0.0642], ["N", 0.0, 0.0, 0.0642], ["N", 0.1667, 0.3333, 0.0642], ["N", 0.3333, 0.6667, 0.0642], ["N", 0.3333, 0.1667, 0.0642], ["N", 0.5, 0.5, 0.0642], ["N", 0.6667, 0.8333, 0.0642], ["N", 0.5, 0.0, 0.0642], ["N", 0.6667, 0.3333, 0.0642], ["N", 0.8333, 0.6667, 0.0642], ["N", 0.8333, 0.1667, 0.0642], ["Ga", 0.0, 0.5, 0.1031], ["Ga", 0.1667, 0.8333, 0.1031], ["Ga", 0.0, 0.0, 0.1031], ["Ga", 0.1667, 0.3333, 0.1031], ["Ga", 0.3333, 0.6667, 0.1031], ["Ga", 0.3333, 0.1667, 0.1031], ["Ga", 0.5, 0.5, 0.1031], ["Ga", 0.6667, 0.8333, 0.1031], ["Ga", 0.5, 0.0, 0.1031], ["Ga", 0.6667, 0.3333, 0.1031], ["Ga", 0.8333, 0.6667, 0.1031], ["Ga", 0.8333, 0.1667, 0.1031], ["N", 0.1667, 0.6667, 0.1158], ["N", 0.3333, 1.0, 0.1158], ["N", 0.1667, 0.1667, 0.1158], ["N", 0.3333, 0.5, 0.1158], ["N", 0.5, 0.8333, 0.1158], ["N", 0.5, 0.3333, 0.1158], ["N", 0.6667, 0.6667, 0.1158], ["N", 0.8333, 1.0, 0.1158], ["N", 0.6667, 0.1667, 0.1158], ["N", 0.8333, 0.5, 0.1158], ["N", 0.0, 0.8333, 0.1158], ["N", 1.0, 0.3333, 0.1158], ["Ga", 0.1667, 0.6667, 0.1546], ["Ga", 0.3333, 1.0, 0.1546], ["Ga", 0.1667, 0.1667, 0.1546], ["Ga", 0.3333, 0.5, 0.1546], ["Ga", 0.5, 0.8333, 0.1546], ["Ga", 0.5, 0.3333, 0.1546], ["Ga", 0.6667, 0.6667, 0.1546], ["Ga", 0.8333, 1.0, 0.1546], ["Ga", 0.6667, 0.1667, 0.1546], ["Ga", 0.8333, 0.5, 0.1546], ["Ga", 0.0, 0.8333, 0.1546], ["Ga", 1.0, 0.3333, 0.1546], ["N", 0.0, 0.5, 0.1673], ["N", 0.1667, 0.8333, 0.1673], ["N", 0.0, 0.0, 0.1673], ["N", 0.1667, 0.3333, 0.1673], ["N", 0.3333, 0.6667, 0.1673], ["N", 0.3333, 0.1667, 0.1673], ["N", 0.5, 0.5, 0.1673], ["N", 0.6667, 0.8333, 0.1673], ["N", 0.5, 0.0, 0.1673], ["N", 0.6667, 0.3333, 0.1673], ["N", 0.8333, 0.6667, 0.1673], ["N", 0.8333, 0.1667, 0.1673], ["Ga", 0.0, 0.5, 0.2062], ["Ga", 0.1667, 0.8333, 0.2062], ["Ga", 0.0, 0.0, 0.2062], ["Ga", 0.1667, 0.3333, 0.2062], ["Ga", 0.3333, 0.6667, 0.2062], ["Ga", 0.3333, 0.1667, 0.2062], ["Ga", 0.5, 0.5, 0.2062], ["Ga", 0.6667, 0.8333, 0.2062], ["Ga", 0.5, 0.0, 0.2062], ["Ga", 0.6667, 0.3333, 0.2062], ["Ga", 0.8333, 0.6667, 0.2062], ["Ga", 0.8333, 0.1667, 0.2062], ["N", 0.1667, 0.6667, 0.2189], ["N", 0.3333, 1.0, 0.2189], ["N", 0.1667, 0.1667, 0.2189], ["N", 0.3333, 0.5, 0.2189], ["N", 0.5, 0.8333, 0.2189], ["N", 0.5, 0.3333, 0.2189], ["N", 0.6667, 0.6667, 0.2189], ["N", 0.8333, 1.0, 0.2189], ["N", 0.6667, 0.1667, 0.2189], ["N", 0.8333, 0.5, 0.2189], ["N", 0.0, 0.8333, 0.2189], ["N", 1.0, 0.3333, 0.2189], ["H", 0.3333, 1.0, 0.2391], ["H", 0.1667, 0.1667, 0.2391], ["H", 0.3333, 0.5, 0.2391], ["H", 0.5, 0.8333, 0.2391], ["H", 0.6667, 0.6667, 0.2391], ["H", 0.6667, 0.1667, 0.2391], ["H", 0.8333, 0.5, 0.2391], ["H", 0.0, 0.8333, 0.2391], ["H", 1.0, 0.3333, 0.2391], ["O", 0.1072, 0.2023, 0.6493], ["Al", 0.8855, 0.7005, 0.7922], ["Ca", 0.7563, 0.7033, 0.6621], ["Ca", 0.9975, 0.0072, 0.6724], ["O", 0.2723, 0.7323, 0.8023], ["O", 0.6048, 0.7707, 0.6906], ["O", 0.7483, 0.2282, 0.6479], ["O", 0.4792, 0.9735, 0.7793], ["O", 0.429, 0.9189, 0.6395], ["O", 0.3889, 0.0801, 0.821], ["O", 0.0027, 0.8878, 0.7941], ["O", 0.9474, 0.453, 0.9665], ["O", 0.8186, 0.2177, 0.9083], ["Ca", 0.2184, 0.9019, 0.7974], ["Ca", 0.3302, 0.0079, 0.9382], ["N", 0.9056, 0.9537, 0.7153], ["Ca", 0.6489, 0.9912, 0.6597], ["O", 0.8683, 0.4235, 0.8668], ["O", 0.6, 0.7437, 0.914], ["Ca", 0.0007, 0.807, 0.6098], ["Ca", 0.6712, 0.2004, 0.9414], ["N", 0.774, 0.6626, 0.5974], ["Ca", 0.2671, 0.3829, 0.7273], ["Al", 0.0945, 0.3564, 0.8486], ["O", 0.1297, 0.5248, 0.8386], ["Al", 0.5715, 0.5691, 0.8165], ["Ca", 0.252, 0.2002, 0.6165], ["O", 0.4395, 0.4832, 0.6937], ["Ca", 0.4107, 0.5912, 0.8903], ["O", 0.0859, 0.3834, 0.7081], ["Ca", 0.8767, 0.9533, 0.7633], ["Al", 0.6491, 0.4809, 0.6081], ["O", 0.9452, 0.7372, 0.875], ["Al", 0.4621, 0.6221, 0.6732], ["Ca", 0.3962, 0.7205, 0.838], ["O", 0.2955, 0.5926, 0.6624], ["Ca", 0.7266, 0.4563, 0.734], ["Al", 0.7825, 0.3938, 0.6626], ["O", 0.8118, 0.1489, 0.5919], ["O", 0.5041, 0.0302, 0.5898], ["Ca", 0.949, 0.1119, 0.6162], ["O", 0.3699, 0.1588, 0.6494], ["O", 0.3656, 0.1927, 0.9639], ["O", 0.4953, 0.5889, 0.7874], ["Ca", 0.5857, 0.0555, 0.741], ["O", 0.9833, 0.6199, 0.8005], ["Ca", 0.3816, 0.9698, 0.8743], ["O", 0.8019, 0.923, 0.6427], ["Al", 0.5301, 0.2577, 0.827], ["O", 0.3362, 0.7434, 0.8775], ["Ca", 0.3459, 0.5109, 0.6171], ["O", 0.5465, 0.9595, 0.8391], ["Ca", 0.7721, 0.5511, 0.857], ["O", 0.0846, 0.4352, 0.7862], ["O", 0.053, 0.0161, 0.5941], ["Ca", 0.1538, 0.1956, 0.8993], ["O", 0.5011, 0.1239, 0.9076], ["Ca", 0.5725, 0.6359, 0.7316], ["O", 0.7512, 0.646, 0.8167], ["Al", 0.8533, 0.3926, 0.9006], ["O", 0.8393, 0.1479, 0.9607], ["N", 0.9731, 0.5142, 0.6589], ["Ca", 0.7405, 0.1882, 0.8581], ["O", 0.8534, 0.6662, 0.9621], ["Ca", 0.0197, 0.3431, 0.9413], ["Al", 0.3646, 0.3374, 0.9481], ["Ca", 0.5023, 0.3416, 0.6754], ["O", 0.2172, 0.8451, 0.597], ["O", 0.8439, 0.6357, 0.6956], ["Ca", 0.0974, 0.3818, 0.6658], ["Ca", 0.4311, 0.7436, 0.7715], ["O", 0.2812, 0.6546, 0.9627], ["Ca", 0.8539, 0.2724, 0.7101], ["O", 0.7567, 0.2742, 0.7482], ["O", 0.1968, 0.3142, 0.9604], ["O", 0.6502, 0.8762, 0.7455], ["O", 0.0246, 0.5476, 0.5935], ["Al", 0.5231, 0.0387, 0.8113], ["O", 0.4979, 0.3785, 0.8082], ["Al", 0.3918, 0.8744, 0.6053], ["Ca", 0.8503, 0.2886, 0.7871], ["Ca", 0.8701, 0.3512, 0.6107], ["O", 0.8237, 0.6737, 0.7588], ["O", 0.4936, 0.5776, 0.8461], ["O", 0.4977, 0.4936, 0.9636], ["Ca", 0.4967, 0.7822, 0.9481], ["O", 0.6943, 0.3414, 0.6935], ["Ca", 0.6691, 0.5917, 0.9329], ["Al", 0.5305, 0.2936, 0.8977], ["O", 0.9567, 0.1484, 0.7873], ["Al", 0.0536, 0.9007, 0.8887], ["O", 0.6832, 0.3506, 0.5931], ["O", 0.5451, 0.6261, 0.6432], ["Al", 0.7259, 0.9167, 0.7125], ["N", 0.5475, 0.3092, 0.8611], ["O", 0.5138, 0.4165, 0.7464], ["O", 0.1506, 0.8711, 0.9656], ["Al", 0.1127, 0.5763, 0.8063], ["O", 0.6925, 0.0499, 0.7021], ["N", 0.4668, 0.4196, 0.5965], ["Ca", 0.5475, 0.1731, 0.6239], ["O", 0.7219, 0.8457, 0.9632], ["O", 0.203, 0.385, 0.8764], ["O", 0.0245, 0.8149, 0.6538], ["Al", 0.4361, 0.41, 0.7767], ["Al", 0.1236, 0.3001, 0.7907], ["O", 0.1334, 0.0495, 0.8666], ["O", 0.7052, 0.4042, 0.9134], ["Ca", 0.2191, 0.6251, 0.7073], ["Ca", 0.005, 0.0557, 0.8299], ["O", 0.0191, 0.5073, 0.9133], ["Ca", 0.9792, 0.7961, 0.7256], ["O", 0.1873, 0.8801, 0.9041], ["N", 0.4013, 0.3413, 0.9124], ["O", 0.9363, 0.1966, 0.8494], ["Ca", 0.2746, 0.9408, 0.666], ["O", 0.6598, 0.22, 0.8143], ["Ca", 0.0736, 0.6579, 0.9458], ["O", 0.3609, 0.6119, 0.7362], ["O", 0.1768, 0.2977, 0.8238], ["O", 0.5073, 0.9937, 0.961], ["Ca", 0.3507, 0.335, 0.8525], ["Ca", 0.097, 0.6374, 0.8763], ["Ca", 0.9638, 0.8923, 0.9549], ["Ca", 0.6466, 0.7753, 0.6104], ["N", 0.1515, 0.7837, 0.6998], ["O", 0.6739, 0.4418, 0.6425], ["O", 0.2569, 0.3107, 0.7705], ["O", 0.15, 0.3279, 0.5971], ["Ca", 0.16, 0.6449, 0.6277], ["Al", 0.0015, 0.6757, 0.6775], ["O", 0.9788, 0.9702, 0.9139], ["Ca", 0.7793, 0.9785, 0.9218], ["N", 0.392, 0.7136, 0.5966]]}, "structure_after_r2scan": {"lattice_angstrom": [[9.567, 5.524, 0.0], [-9.567, 5.524, 0.0], [0.0, 0.0, 50.39]], "sites_fractional": [["Ga", 0.0094, 0.5113, 0.558], ["Ga", 0.1755, 0.8327, 0.5592], ["Ga", 0.009, 0.9996, 0.5583], ["Ga", 0.1628, 0.336, 0.56], ["Ga", 0.3435, 0.672, 0.5605], ["Ga", 0.3387, 0.1723, 0.5504], ["Ga", 0.4895, 0.4859, 0.5605], ["Ga", 0.6679, 0.8335, 0.5485], ["Ga", 0.5082, 0.0101, 0.5548], ["Ga", 0.6717, 0.3351, 0.5552], ["Ga", 0.8213, 0.66, 0.5604], ["Ga", 0.8336, 0.1701, 0.5568], ["N", 0.1786, 0.6729, 0.5445], ["N", 0.3333, 0.0012, 0.5437], ["N", 0.1688, 0.1707, 0.5445], ["N", 0.3321, 0.5, 0.5458], ["N", 0.5035, 0.8399, 0.543], ["N", 0.5057, 0.3353, 0.5422], ["N", 0.6577, 0.6601, 0.544], ["N", 0.8408, 0.0014, 0.5447], ["N", 0.6714, 0.171, 0.5422], ["N", 0.8382, 0.5055, 0.5443], ["N", 0.0015, 0.8278, 0.5467], ["N", 0.0012, 0.3378, 0.5446], ["Ga", 0.1684, 0.6672, 0.5062], ["Ga", 0.3321, 0.9982, 0.5048], ["Ga", 0.1655, 0.1682, 0.5053], ["Ga", 0.3331, 0.5002, 0.507], ["Ga", 0.4974, 0.8329, 0.5045], ["Ga", 0.5024, 0.3355, 0.5042], ["Ga", 0.6654, 0.6626, 0.5052], ["Ga", 0.8365, 0.0027, 0.505], ["Ga", 0.6677, 0.1678, 0.5045], ["Ga", 0.8352, 0.5016, 0.506], ["Ga", 1.0, 0.8311, 0.507], ["Ga", 0.0011, 0.3353, 0.5062], ["N", 0.0, 0.5, 0.4926], ["N", 0.1667, 0.8333, 0.4926], ["N", 0.0, 0.0, 0.4926], ["N", 0.1667, 0.3333, 0.4926], ["N", 0.3333, 0.6667, 0.4926], ["N", 0.3333, 0.1667, 0.4926], ["N", 0.5, 0.5, 0.4926], ["N", 0.6667, 0.8333, 0.4926], ["N", 0.5, 0.0, 0.4926], ["N", 0.6667, 0.3333, 0.4926], ["N", 0.8333, 0.6667, 0.4926], ["N", 0.8333, 0.1667, 0.4926], ["Ga", 0.0, 0.5, 0.4537], ["Ga", 0.1667, 0.8333, 0.4537], ["Ga", 0.0, 0.0, 0.4537], ["Ga", 0.1667, 0.3333, 0.4537], ["Ga", 0.3333, 0.6667, 0.4537], ["Ga", 0.3333, 0.1667, 0.4537], ["Ga", 0.5, 0.5, 0.4537], ["Ga", 0.6667, 0.8333, 0.4537], ["Ga", 0.5, 0.0, 0.4537], ["Ga", 0.6667, 0.3333, 0.4537], ["Ga", 0.8333, 0.6667, 0.4537], ["Ga", 0.8333, 0.1667, 0.4537], ["N", 0.1667, 0.6667, 0.441], ["N", 0.3333, 1.0, 0.441], ["N", 0.1667, 0.1667, 0.441], ["N", 0.3333, 0.5, 0.441], ["N", 0.5, 0.8333, 0.441], ["N", 0.5, 0.3333, 0.441], ["N", 0.6667, 0.6667, 0.441], ["N", 0.8333, 1.0, 0.441], ["N", 0.6667, 0.1667, 0.441], ["N", 0.8333, 0.5, 0.441], ["N", 0.0, 0.8333, 0.441], ["N", 1.0, 0.3333, 0.441], ["Ga", 0.1667, 0.6667, 0.4022], ["Ga", 0.3333, 1.0, 0.4022], ["Ga", 0.1667, 0.1667, 0.4022], ["Ga", 0.3333, 0.5, 0.4022], ["Ga", 0.5, 0.8333, 0.4022], ["Ga", 0.5, 0.3333, 0.4022], ["Ga", 0.6667, 0.6667, 0.4022], ["Ga", 0.8333, 1.0, 0.4022], ["Ga", 0.6667, 0.1667, 0.4022], ["Ga", 0.8333, 0.5, 0.4022], ["Ga", 0.0, 0.8333, 0.4022], ["Ga", 1.0, 0.3333, 0.4022], ["N", 0.0, 0.5, 0.3895], ["N", 0.1667, 0.8333, 0.3895], ["N", 0.0, 0.0, 0.3895], ["N", 0.1667, 0.3333, 0.3895], ["N", 0.3333, 0.6667, 0.3895], ["N", 0.3333, 0.1667, 0.3895], ["N", 0.5, 0.5, 0.3895], ["N", 0.6667, 0.8333, 0.3895], ["N", 0.5, 0.0, 0.3895], ["N", 0.6667, 0.3333, 0.3895], ["N", 0.8333, 0.6667, 0.3895], ["N", 0.8333, 0.1667, 0.3895], ["Ga", 0.0, 0.5, 0.3506], ["Ga", 0.1667, 0.8333, 0.3506], ["Ga", 0.0, 0.0, 0.3506], ["Ga", 0.1667, 0.3333, 0.3506], ["Ga", 0.3333, 0.6667, 0.3506], ["Ga", 0.3333, 0.1667, 0.3506], ["Ga", 0.5, 0.5, 0.3506], ["Ga", 0.6667, 0.8333, 0.3506], ["Ga", 0.5, 0.0, 0.3506], ["Ga", 0.6667, 0.3333, 0.3506], ["Ga", 0.8333, 0.6667, 0.3506], ["Ga", 0.8333, 0.1667, 0.3506], ["N", 0.1667, 0.6667, 0.3379], ["N", 0.3333, 1.0, 0.3379], ["N", 0.1667, 0.1667, 0.3379], ["N", 0.3333, 0.5, 0.3379], ["N", 0.5, 0.8333, 0.3379], ["N", 0.5, 0.3333, 0.3379], ["N", 0.6667, 0.6667, 0.3379], ["N", 0.8333, 1.0, 0.3379], ["N", 0.6667, 0.1667, 0.3379], ["N", 0.8333, 0.5, 0.3379], ["N", 0.0, 0.8333, 0.3379], ["N", 1.0, 0.3333, 0.3379], ["H", 0.3333, 1.0, 0.3177], ["H", 0.1667, 0.1667, 0.3177], ["H", 0.3333, 0.5, 0.3177], ["H", 0.5, 0.8333, 0.3177], ["H", 0.6667, 0.6667, 0.3177], ["H", 0.6667, 0.1667, 0.3177], ["H", 0.8333, 0.5, 0.3177], ["H", 0.0, 0.8333, 0.3177], ["H", 1.0, 0.3333, 0.3177], ["Ga", 0.9913, 0.4908, 0.0006], ["Ga", 0.1621, 0.8365, 0.0002], ["Ga", 0.9998, 0.0025, 0.0105], ["Ga", 0.168, 0.3309, 0.9971], ["Ga", 0.3131, 0.6571, 0.9982], ["Ga", 0.3363, 0.165, 0.9993], ["Ga", 0.4968, 0.5022, 0.9994], ["Ga", 0.6729, 0.8325, 0.9981], ["Ga", 0.4954, 0.9925, 0.9971], ["Ga", 0.666, 0.3336, 0.0072], ["Ga", 0.8267, 0.6587, 0.9981], ["Ga", 0.8342, 0.165, 0.9962], ["N", 0.1547, 0.6655, 0.0131], ["N", 0.3347, 0.9992, 0.0125], ["N", 0.171, 0.1679, 0.013], ["N", 0.3277, 0.4978, 0.0121], ["N", 0.4969, 0.826, 0.0103], ["N", 0.4984, 0.3347, 0.0133], ["N", 0.6651, 0.6641, 0.0124], ["N", 0.8309, 0.0016, 0.0134], ["N", 0.6649, 0.1633, 0.0112], ["N", 0.8301, 0.5005, 0.0145], ["N", 0.991, 0.8295, 0.0137], ["N", 0.001, 0.3263, 0.012], ["Ga", 0.1658, 0.6665, 0.0513], ["Ga", 0.3342, 0.9999, 0.051], ["Ga", 0.1706, 0.1709, 0.0522], ["Ga", 0.3322, 0.5003, 0.0507], ["Ga", 0.4989, 0.8313, 0.0498], ["Ga", 0.4986, 0.3343, 0.0521], ["Ga", 0.6667, 0.6664, 0.0508], ["Ga", 0.8293, 0.0, 0.0522], ["Ga", 0.6663, 0.1637, 0.0512], ["Ga", 0.8349, 0.5022, 0.0526], ["Ga", 0.9988, 0.8295, 0.0524], ["Ga", 0.0007, 0.3318, 0.0505], ["N", 0.0, 0.5, 0.0642], ["N", 0.1667, 0.8333, 0.0642], ["N", 0.0, 0.0, 0.0642], ["N", 0.1667, 0.3333, 0.0642], ["N", 0.3333, 0.6667, 0.0642], ["N", 0.3333, 0.1667, 0.0642], ["N", 0.5, 0.5, 0.0642], ["N", 0.6667, 0.8333, 0.0642], ["N", 0.5, 0.0, 0.0642], ["N", 0.6667, 0.3333, 0.0642], ["N", 0.8333, 0.6667, 0.0642], ["N", 0.8333, 0.1667, 0.0642], ["Ga", 0.0, 0.5, 0.1031], ["Ga", 0.1667, 0.8333, 0.1031], ["Ga", 0.0, 0.0, 0.1031], ["Ga", 0.1667, 0.3333, 0.1031], ["Ga", 0.3333, 0.6667, 0.1031], ["Ga", 0.3333, 0.1667, 0.1031], ["Ga", 0.5, 0.5, 0.1031], ["Ga", 0.6667, 0.8333, 0.1031], ["Ga", 0.5, 0.0, 0.1031], ["Ga", 0.6667, 0.3333, 0.1031], ["Ga", 0.8333, 0.6667, 0.1031], ["Ga", 0.8333, 0.1667, 0.1031], ["N", 0.1667, 0.6667, 0.1158], ["N", 0.3333, 1.0, 0.1158], ["N", 0.1667, 0.1667, 0.1158], ["N", 0.3333, 0.5, 0.1158], ["N", 0.5, 0.8333, 0.1158], ["N", 0.5, 0.3333, 0.1158], ["N", 0.6667, 0.6667, 0.1158], ["N", 0.8333, 1.0, 0.1158], ["N", 0.6667, 0.1667, 0.1158], ["N", 0.8333, 0.5, 0.1158], ["N", 0.0, 0.8333, 0.1158], ["N", 1.0, 0.3333, 0.1158], ["Ga", 0.1667, 0.6667, 0.1546], ["Ga", 0.3333, 1.0, 0.1546], ["Ga", 0.1667, 0.1667, 0.1546], ["Ga", 0.3333, 0.5, 0.1546], ["Ga", 0.5, 0.8333, 0.1546], ["Ga", 0.5, 0.3333, 0.1546], ["Ga", 0.6667, 0.6667, 0.1546], ["Ga", 0.8333, 1.0, 0.1546], ["Ga", 0.6667, 0.1667, 0.1546], ["Ga", 0.8333, 0.5, 0.1546], ["Ga", 0.0, 0.8333, 0.1546], ["Ga", 1.0, 0.3333, 0.1546], ["N", 0.0, 0.5, 0.1673], ["N", 0.1667, 0.8333, 0.1673], ["N", 0.0, 0.0, 0.1673], ["N", 0.1667, 0.3333, 0.1673], ["N", 0.3333, 0.6667, 0.1673], ["N", 0.3333, 0.1667, 0.1673], ["N", 0.5, 0.5, 0.1673], ["N", 0.6667, 0.8333, 0.1673], ["N", 0.5, 0.0, 0.1673], ["N", 0.6667, 0.3333, 0.1673], ["N", 0.8333, 0.6667, 0.1673], ["N", 0.8333, 0.1667, 0.1673], ["Ga", 0.0, 0.5, 0.2062], ["Ga", 0.1667, 0.8333, 0.2062], ["Ga", 0.0, 0.0, 0.2062], ["Ga", 0.1667, 0.3333, 0.2062], ["Ga", 0.3333, 0.6667, 0.2062], ["Ga", 0.3333, 0.1667, 0.2062], ["Ga", 0.5, 0.5, 0.2062], ["Ga", 0.6667, 0.8333, 0.2062], ["Ga", 0.5, 0.0, 0.2062], ["Ga", 0.6667, 0.3333, 0.2062], ["Ga", 0.8333, 0.6667, 0.2062], ["Ga", 0.8333, 0.1667, 0.2062], ["N", 0.1667, 0.6667, 0.2189], ["N", 0.3333, 1.0, 0.2189], ["N", 0.1667, 0.1667, 0.2189], ["N", 0.3333, 0.5, 0.2189], ["N", 0.5, 0.8333, 0.2189], ["N", 0.5, 0.3333, 0.2189], ["N", 0.6667, 0.6667, 0.2189], ["N", 0.8333, 1.0, 0.2189], ["N", 0.6667, 0.1667, 0.2189], ["N", 0.8333, 0.5, 0.2189], ["N", 0.0, 0.8333, 0.2189], ["N", 1.0, 0.3333, 0.2189], ["H", 0.3333, 1.0, 0.2391], ["H", 0.1667, 0.1667, 0.2391], ["H", 0.3333, 0.5, 0.2391], ["H", 0.5, 0.8333, 0.2391], ["H", 0.6667, 0.6667, 0.2391], ["H", 0.6667, 0.1667, 0.2391], ["H", 0.8333, 0.5, 0.2391], ["H", 0.0, 0.8333, 0.2391], ["H", 1.0, 0.3333, 0.2391], ["O", 0.0956, 0.1957, 0.6486], ["Al", 0.8453, 0.6871, 0.7934], ["Ca", 0.7427, 0.7271, 0.6704], ["Ca", 0.9903, 0.0081, 0.6734], ["O", 0.2382, 0.7219, 0.803], ["O", 0.5673, 0.7594, 0.6907], ["O", 0.7664, 0.2296, 0.6509], ["O", 0.4724, 0.9606, 0.781], ["O", 0.4161, 0.9129, 0.6399], ["O", 0.3498, 0.0641, 0.8204], ["O", 0.9517, 0.8751, 0.7958], ["O", 0.9372, 0.4506, 0.9669], ["O", 0.7943, 0.2147, 0.9088], ["Ca", 0.1559, 0.8747, 0.8038], ["Ca", 0.3121, 0.0031, 0.9381], ["N", 0.8607, 0.9185, 0.7124], ["Ca", 0.6353, 0.9861, 0.6603], ["O", 0.8386, 0.4179, 0.8671], ["O", 0.5743, 0.7347, 0.9136], ["Ca", 0.9921, 0.8015, 0.6113], ["Ca", 0.6482, 0.1966, 0.9414], ["N", 0.7717, 0.6542, 0.5965], ["Ca", 0.2386, 0.3678, 0.7268], ["Al", 0.0547, 0.3438, 0.8489], ["O", 0.0987, 0.516, 0.8395], ["Al", 0.5304, 0.5521, 0.8173], ["Ca", 0.2387, 0.1894, 0.6164], ["O", 0.4174, 0.4699, 0.6956], ["Ca", 0.3779, 0.5775, 0.8909], ["O", 0.0552, 0.3616, 0.7069], ["Ca", 0.8394, 0.9373, 0.7634], ["Al", 0.6448, 0.4729, 0.6071], ["O", 0.9113, 0.7258, 0.8765], ["Al", 0.4369, 0.6032, 0.6741], ["Ca", 0.3619, 0.7099, 0.8387], ["O", 0.2748, 0.5721, 0.6609], ["Ca", 0.6896, 0.4379, 0.7346], ["Al", 0.7791, 0.3936, 0.6634], ["O", 0.812, 0.1622, 0.5921], ["O", 0.4992, 0.026, 0.5904], ["Ca", 0.9327, 0.1038, 0.6164], ["O", 0.3664, 0.1594, 0.6483], ["O", 0.3606, 0.1941, 0.9637], ["O", 0.4567, 0.5754, 0.7881], ["Ca", 0.5517, 0.0403, 0.742], ["O", 0.9621, 0.6318, 0.8041], ["Ca", 0.3543, 0.96, 0.875], ["O", 0.783, 0.9155, 0.643], ["Al", 0.4891, 0.242, 0.8271], ["O", 0.302, 0.7308, 0.879], ["Ca", 0.332, 0.4991, 0.6172], ["O", 0.5058, 0.9503, 0.8417], ["Ca", 0.7373, 0.5401, 0.8576], ["O", 0.0371, 0.4213, 0.7874], ["O", 0.0398, 0.0076, 0.5943], ["Ca", 0.1318, 0.1843, 0.8999], ["O", 0.4794, 0.1183, 0.9077], ["Ca", 0.5367, 0.621, 0.7338], ["O", 0.7092, 0.6239, 0.8172], ["Al", 0.8267, 0.3875, 0.9007], ["O", 0.8251, 0.1462, 0.9605], ["N", 0.9677, 0.523, 0.6588], ["Ca", 0.7004, 0.1823, 0.8587], ["O", 0.8397, 0.6606, 0.9619], ["Ca", 0.0012, 0.3385, 0.9401], ["Al", 0.3496, 0.3348, 0.948], ["Ca", 0.4979, 0.357, 0.6712], ["O", 0.2111, 0.8407, 0.5968], ["O", 0.8318, 0.6276, 0.6957], ["Ca", 0.0631, 0.3643, 0.6646], ["Ca", 0.3916, 0.7292, 0.7716], ["O", 0.2672, 0.6485, 0.9632], ["Ca", 0.8224, 0.2572, 0.7107], ["O", 0.7204, 0.2591, 0.7484], ["O", 0.1821, 0.3102, 0.9605], ["O", 0.6163, 0.8585, 0.7458], ["O", 0.029, 0.5419, 0.5937], ["Al", 0.4862, 0.0235, 0.8126], ["O", 0.4521, 0.3616, 0.8092], ["Al", 0.3858, 0.8699, 0.6057], ["Ca", 0.8043, 0.2598, 0.7879], ["Ca", 0.8599, 0.3597, 0.6117], ["O", 0.7936, 0.6558, 0.7595], ["O", 0.4549, 0.564, 0.8469], ["O", 0.4837, 0.4923, 0.9632], ["Ca", 0.4814, 0.7734, 0.9485], ["O", 0.6764, 0.3379, 0.6926], ["Ca", 0.6534, 0.5914, 0.9318], ["Al", 0.5022, 0.2856, 0.8976], ["O", 0.9208, 0.1345, 0.7864], ["Al", 0.0211, 0.8933, 0.8883], ["O", 0.673, 0.3419, 0.5914], ["O", 0.5342, 0.5972, 0.6467], ["Al", 0.6877, 0.9001, 0.713], ["N", 0.5117, 0.2947, 0.8612], ["O", 0.4782, 0.4015, 0.7481], ["O", 0.1372, 0.8676, 0.9658], ["Al", 0.0771, 0.5662, 0.8074], ["O", 0.6587, 0.0361, 0.7032], ["N", 0.4649, 0.4226, 0.5961], ["Ca", 0.5462, 0.1708, 0.6244], ["O", 0.7097, 0.841, 0.9627], ["O", 0.1602, 0.3658, 0.8771], ["O", 0.0168, 0.8245, 0.655], ["Al", 0.395, 0.3954, 0.7775], ["Al", 0.0838, 0.29, 0.7907], ["O", 0.0945, 0.0385, 0.8656], ["O", 0.6778, 0.3985, 0.9133], ["Ca", 0.1876, 0.6077, 0.7059], ["Ca", 0.9624, 0.047, 0.8293], ["O", 0.9921, 0.5023, 0.9135], ["Ca", 0.9547, 0.7806, 0.7269], ["O", 0.1595, 0.8843, 0.9046], ["N", 0.375, 0.3345, 0.9122], ["O", 0.892, 0.1895, 0.8472], ["Ca", 0.2688, 0.9457, 0.667], ["O", 0.6207, 0.2071, 0.8152], ["Ca", 0.0562, 0.6539, 0.9456], ["O", 0.324, 0.5956, 0.7361], ["O", 0.137, 0.2864, 0.8238], ["O", 0.4926, 0.9869, 0.9608], ["Ca", 0.3109, 0.3203, 0.8521], ["Ca", 0.0645, 0.6281, 0.8761], ["Ca", 0.9472, 0.8856, 0.9537], ["Ca", 0.6329, 0.748, 0.6129], ["N", 0.1396, 0.7848, 0.7006], ["O", 0.67, 0.4176, 0.6396], ["O", 0.217, 0.3019, 0.7704], ["O", 0.147, 0.3191, 0.5962], ["Ca", 0.1585, 0.6448, 0.6294], ["Al", 0.9908, 0.6811, 0.6775], ["O", 0.9494, 0.9644, 0.9136], ["Ca", 0.755, 0.9748, 0.9211], ["N", 0.3914, 0.7105, 0.5971]]}, "definitions": "The barrier for holes is the channel's valence edge less the insulator's, and that for electrons is the insulator's conduction edge less the channel's. By our own rule, the glass's valence edge passes over one filled level for every 20 anions, which in oxides usually puts it 0.2 to 0.7 eV under the highest, and with nitrogen can put it further. Its conduction edge passes over up to as many empty levels that are spread over fewer than ten atoms.", "run_times": ["r²SCAN and HSE06 on the channel's crystal (4 atoms): 11 s on 16 vCPUs (Intel Xeon).", "melt, quench and vibrations of the glass with PET-MAD, 6 runs (113 atoms): 2,043 to 2,479 s each on 4 vCPUs (AMD EPYC).", "r²SCAN relaxation of the glass in the DFT code, 6 runs (113 atoms): 117 to 490 s each on 16 vCPUs (Intel Xeon).", "levels of the glass in the DFT code, once with HSE06 and twice with dielectric-dependent PBE0, 6 runs (113 atoms): 355 to 992 s each on 16 vCPUs (Intel Xeon).", "melt and quench of the insulator on the channel with PET-MAD, 10 runs (302 atoms): 998 to 2,071 s each on 16 vCPUs (AMD EPYC, Intel Xeon).", "r²SCAN relaxation of the stack in the DFT code, 10 runs (392 atoms): 447 to 1,604 s each on 16 vCPUs (Intel Xeon)."]}